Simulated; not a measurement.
{"material": "amorphous Ga₀.₉B₀.₁O₁.₅ on GaN", "family": "amorphous insulators on GaN and silicon carbide", "design": {"channel": "GaN", "host": "Ga", "guest": "B", "share": 0.1, "nitrogen": 0}, "what": "one periodic stack of amorphous Ga₀.₉B₀.₁O₁.₅ and GaN(0001), with two interfaces", "formula": "Ga167B5H18N120O87", "method": "Quenched from the melt with the learned potential PET-MAD, and partly relaxed in r²SCAN with the channel's inner planes held. The barriers use this stack's line-up, HSE06 edges for the channel, and dielectric-dependent PBE0 edges for the vibrating glass. The channel is two mirrored halves, whose backs are capped with hydrogen and face each other across a gap.", "check_against_measurements": {"summary": "Barriers for holes were compared with 18 photoemission values from three groups, mostly of simple oxides on GaN. A change of insulator within one group's values was 0.63 eV off, against 1.03 eV for predicting no change, but among the metal oxides alone it was hardly better than predicting no change. Barriers for electrons failed the same check (1.6 eV off, no better than no change), and oxynitrides, the interface's own dipole and the other properties are unchecked.", "properties": {"barrier for holes": {"bar": "missed, with an error in a change of 0.63 eV, where 0.5 was allowed and predicting no change gives 1.03", "least_change_taken_as_resolved": "0.65 eV"}}, "failed": {"barrier for electrons": "an error in a change of 1.63 eV, against a bar of 0.50 and 1.60 for predicting no change"}}, "known_limit": "Against 12 measured cases on GaN and SiC, ten of this method's conduction edges were within about 0.8 eV, as often high as low. MgO's was about 3 eV too low, and that of an oxide of Al and Ti 1.5 eV too high. So a change in the barrier for electrons between insulators was no better than predicting none.", "caveats": ["By our own rule, a cell is partly crystallised if its cations' strongest Bragg peak is over half a perfect crystal's. Glassy ones have 0.15 to 0.4 of it, and some lie between.", "The hybrid's gaps of these glasses can miss those of real films by about 2 eV either way. Silica's is 9.9 eV against a measured 8.9 (Afanas'ev and Stesmans, 2000), and MgO's barriers on GaN are 2.3 eV for holes and 0.1 for electrons, against a measured 1.2 and 2.8 (Supardan and colleagues, 2019)."], "against_photoemission": "This very pair wasn't compared. In the check's Ga₂O₃ on GaN, the insulator's conduction edge over the channel's valence edge is 0.38 eV below one group's measured value, and the barrier for holes is within 0.1 eV of one group's measured value. This design may miss by another amount.", "quench_ps": 13.8, "partly_crystallised": false, "strongest_bragg_peak_of_the_cations": 0.257, "barriers_ev": {"electrons": -0.114, "holes": 2.088}, "r2scan_gap_at_one_k_point_ev": 2.114, "largest_force_left_ev_angstrom": 0.468, "structure_from_learned_potential": {"lattice_angstrom": [[9.567, 5.524, 0.0], [-9.567, 5.524, 0.0], [0.0, 0.0, 47.089]], "sites_fractional": [["Ga", 0.0065, 0.5036, 0.5926], ["Ga", 0.1691, 0.8401, 0.5985], ["Ga", 0.9966, 0.9956, 0.5941], ["Ga", 0.1639, 0.3368, 0.5995], ["Ga", 0.3389, 0.6767, 0.5961], ["Ga", 0.3321, 0.1685, 0.5974], ["Ga", 0.5, 0.5, 0.596], ["Ga", 0.6686, 0.8324, 0.594], ["Ga", 0.5033, 0.0046, 0.5959], ["Ga", 0.6693, 0.3276, 0.5941], ["Ga", 0.8308, 0.6681, 0.5947], ["Ga", 0.8328, 0.1597, 0.5967], ["N", 0.172, 0.6757, 0.5821], ["N", 0.3342, 0.0043, 0.5828], ["N", 0.1656, 0.1701, 0.5839], ["N", 0.3326, 0.5029, 0.5839], ["N", 0.5035, 0.8381, 0.5821], ["N", 0.5005, 0.3317, 0.5833], ["N", 0.6638, 0.6625, 0.5809], ["N", 0.8342, 0.9969, 0.5803], ["N", 0.6694, 0.1633, 0.5812], ["N", 0.8347, 0.5008, 0.5819], ["N", 0.0018, 0.8302, 0.582], ["N", 0.9988, 0.3312, 0.5826], ["Ga", 0.1681, 0.6692, 0.5408], ["Ga", 0.3332, 0.0005, 0.5414], ["Ga", 0.1668, 0.168, 0.5416], ["Ga", 0.3326, 0.5001, 0.5417], ["Ga", 0.5004, 0.8341, 0.5408], ["Ga", 0.4997, 0.3328, 0.5411], ["Ga", 0.6662, 0.6659, 0.5402], ["Ga", 0.8335, 0.9999, 0.54], ["Ga", 0.6673, 0.1655, 0.5404], ["Ga", 0.8334, 0.5003, 0.5405], ["Ga", 0.0009, 0.8326, 0.5407], ["Ga", 0.9998, 0.3318, 0.5411], ["N", 0.0, 0.5, 0.5271], ["N", 0.1667, 0.8333, 0.5271], ["N", 0.0, 0.0, 0.5271], ["N", 0.1667, 0.3333, 0.5271], ["N", 0.3333, 0.6667, 0.5271], ["N", 0.3333, 0.1667, 0.5271], ["N", 0.5, 0.5, 0.5271], ["N", 0.6667, 0.8333, 0.5271], ["N", 0.5, 0.0, 0.5271], ["N", 0.6667, 0.3333, 0.5271], ["N", 0.8333, 0.6667, 0.5271], ["N", 0.8333, 0.1667, 0.5271], ["Ga", 0.0, 0.5, 0.4855], ["Ga", 0.1667, 0.8333, 0.4855], ["Ga", 0.0, 0.0, 0.4855], ["Ga", 0.1667, 0.3333, 0.4855], ["Ga", 0.3333, 0.6667, 0.4855], ["Ga", 0.3333, 0.1667, 0.4855], ["Ga", 0.5, 0.5, 0.4855], ["Ga", 0.6667, 0.8333, 0.4855], ["Ga", 0.5, 0.0, 0.4855], ["Ga", 0.6667, 0.3333, 0.4855], ["Ga", 0.8333, 0.6667, 0.4855], ["Ga", 0.8333, 0.1667, 0.4855], ["N", 0.1667, 0.6667, 0.4719], ["N", 0.3333, 1.0, 0.4719], ["N", 0.1667, 0.1667, 0.4719], ["N", 0.3333, 0.5, 0.4719], ["N", 0.5, 0.8333, 0.4719], ["N", 0.5, 0.3333, 0.4719], ["N", 0.6667, 0.6667, 0.4719], ["N", 0.8333, 1.0, 0.4719], ["N", 0.6667, 0.1667, 0.4719], ["N", 0.8333, 0.5, 0.4719], ["N", 0.0, 0.8333, 0.4719], ["N", 1.0, 0.3333, 0.4719], ["Ga", 0.1667, 0.6667, 0.4304], ["Ga", 0.3333, 1.0, 0.4304], ["Ga", 0.1667, 0.1667, 0.4304], ["Ga", 0.3333, 0.5, 0.4304], ["Ga", 0.5, 0.8333, 0.4304], ["Ga", 0.5, 0.3333, 0.4304], ["Ga", 0.6667, 0.6667, 0.4304], ["Ga", 0.8333, 1.0, 0.4304], ["Ga", 0.6667, 0.1667, 0.4304], ["Ga", 0.8333, 0.5, 0.4304], ["Ga", 0.0, 0.8333, 0.4304], ["Ga", 1.0, 0.3333, 0.4304], ["N", 0.0, 0.5, 0.4168], ["N", 0.1667, 0.8333, 0.4168], ["N", 0.0, 0.0, 0.4168], ["N", 0.1667, 0.3333, 0.4168], ["N", 0.3333, 0.6667, 0.4168], ["N", 0.3333, 0.1667, 0.4168], ["N", 0.5, 0.5, 0.4168], ["N", 0.6667, 0.8333, 0.4168], ["N", 0.5, 0.0, 0.4168], ["N", 0.6667, 0.3333, 0.4168], ["N", 0.8333, 0.6667, 0.4168], ["N", 0.8333, 0.1667, 0.4168], ["Ga", 0.0, 0.5, 0.3752], ["Ga", 0.1667, 0.8333, 0.3752], ["Ga", 0.0, 0.0, 0.3752], ["Ga", 0.1667, 0.3333, 0.3752], ["Ga", 0.3333, 0.6667, 0.3752], ["Ga", 0.3333, 0.1667, 0.3752], ["Ga", 0.5, 0.5, 0.3752], ["Ga", 0.6667, 0.8333, 0.3752], ["Ga", 0.5, 0.0, 0.3752], ["Ga", 0.6667, 0.3333, 0.3752], ["Ga", 0.8333, 0.6667, 0.3752], ["Ga", 0.8333, 0.1667, 0.3752], ["N", 0.1667, 0.6667, 0.3616], ["N", 0.3333, 1.0, 0.3616], ["N", 0.1667, 0.1667, 0.3616], ["N", 0.3333, 0.5, 0.3616], ["N", 0.5, 0.8333, 0.3616], ["N", 0.5, 0.3333, 0.3616], ["N", 0.6667, 0.6667, 0.3616], ["N", 0.8333, 1.0, 0.3616], ["N", 0.6667, 0.1667, 0.3616], ["N", 0.8333, 0.5, 0.3616], ["N", 0.0, 0.8333, 0.3616], ["N", 1.0, 0.3333, 0.3616], ["H", 0.3333, 1.0, 0.34], ["H", 0.1667, 0.1667, 0.34], ["H", 0.3333, 0.5, 0.34], ["H", 0.5, 0.8333, 0.34], ["H", 0.6667, 0.6667, 0.34], ["H", 0.6667, 0.1667, 0.34], ["H", 0.8333, 0.5, 0.34], ["H", 0.0, 0.8333, 0.34], ["H", 1.0, 0.3333, 0.34], ["Ga", 0.9958, 0.5014, 0.9994], ["Ga", 0.1601, 0.8264, 0.0023], ["Ga", 0.9952, 0.9975, 0.9984], ["Ga", 0.1607, 0.3281, 0.9998], ["Ga", 0.3245, 0.6558, 0.0004], ["Ga", 0.326, 0.1616, 0.0008], ["Ga", 0.4955, 0.4989, 0.9979], ["Ga", 0.6621, 0.8303, 0.0018], ["Ga", 0.4941, 0.994, 0.002], ["Ga", 0.6613, 0.3273, 0.9997], ["Ga", 0.8267, 0.6679, 0.9962], ["Ga", 0.8249, 0.1657, 0.9988], ["N", 0.1636, 0.6625, 0.0149], ["N", 0.3278, 0.9956, 0.0142], ["N", 0.1591, 0.1616, 0.0137], ["N", 0.3269, 0.4924, 0.0139], ["N", 0.493, 0.8259, 0.014], ["N", 0.4942, 0.3302, 0.0125], ["N", 0.662, 0.6633, 0.0134], ["N", 0.8306, 0.0003, 0.0128], ["N", 0.6588, 0.1601, 0.015], ["N", 0.8273, 0.5006, 0.0119], ["N", 0.9949, 0.8316, 0.0129], ["N", 0.9948, 0.3325, 0.0123], ["Ga", 0.1666, 0.6658, 0.0556], ["Ga", 0.3329, 0.9997, 0.0555], ["Ga", 0.1654, 0.1659, 0.055], ["Ga", 0.3331, 0.4989, 0.0549], ["Ga", 0.499, 0.8321, 0.0553], ["Ga", 0.4996, 0.3335, 0.0543], ["Ga", 0.6664, 0.6655, 0.0546], ["Ga", 0.8337, 0.0008, 0.0546], ["Ga", 0.6662, 0.1661, 0.0555], ["Ga", 0.8326, 0.5008, 0.0539], ["Ga", 0.9984, 0.833, 0.0545], ["Ga", 0.9995, 0.3335, 0.0543], ["N", 0.0, 0.5, 0.0687], ["N", 0.1667, 0.8333, 0.0687], ["N", 0.0, 0.0, 0.0687], ["N", 0.1667, 0.3333, 0.0687], ["N", 0.3333, 0.6667, 0.0687], ["N", 0.3333, 0.1667, 0.0687], ["N", 0.5, 0.5, 0.0687], ["N", 0.6667, 0.8333, 0.0687], ["N", 0.5, 0.0, 0.0687], ["N", 0.6667, 0.3333, 0.0687], ["N", 0.8333, 0.6667, 0.0687], ["N", 0.8333, 0.1667, 0.0687], ["Ga", 0.0, 0.5, 0.1103], ["Ga", 0.1667, 0.8333, 0.1103], ["Ga", 0.0, 0.0, 0.1103], ["Ga", 0.1667, 0.3333, 0.1103], ["Ga", 0.3333, 0.6667, 0.1103], ["Ga", 0.3333, 0.1667, 0.1103], ["Ga", 0.5, 0.5, 0.1103], ["Ga", 0.6667, 0.8333, 0.1103], ["Ga", 0.5, 0.0, 0.1103], ["Ga", 0.6667, 0.3333, 0.1103], ["Ga", 0.8333, 0.6667, 0.1103], ["Ga", 0.8333, 0.1667, 0.1103], ["N", 0.1667, 0.6667, 0.1239], ["N", 0.3333, 1.0, 0.1239], ["N", 0.1667, 0.1667, 0.1239], ["N", 0.3333, 0.5, 0.1239], ["N", 0.5, 0.8333, 0.1239], ["N", 0.5, 0.3333, 0.1239], ["N", 0.6667, 0.6667, 0.1239], ["N", 0.8333, 1.0, 0.1239], ["N", 0.6667, 0.1667, 0.1239], ["N", 0.8333, 0.5, 0.1239], ["N", 0.0, 0.8333, 0.1239], ["N", 1.0, 0.3333, 0.1239], ["Ga", 0.1667, 0.6667, 0.1655], ["Ga", 0.3333, 1.0, 0.1655], ["Ga", 0.1667, 0.1667, 0.1655], ["Ga", 0.3333, 0.5, 0.1655], ["Ga", 0.5, 0.8333, 0.1655], ["Ga", 0.5, 0.3333, 0.1655], ["Ga", 0.6667, 0.6667, 0.1655], ["Ga", 0.8333, 1.0, 0.1655], ["Ga", 0.6667, 0.1667, 0.1655], ["Ga", 0.8333, 0.5, 0.1655], ["Ga", 0.0, 0.8333, 0.1655], ["Ga", 1.0, 0.3333, 0.1655], ["N", 0.0, 0.5, 0.1791], ["N", 0.1667, 0.8333, 0.1791], ["N", 0.0, 0.0, 0.1791], ["N", 0.1667, 0.3333, 0.1791], ["N", 0.3333, 0.6667, 0.1791], ["N", 0.3333, 0.1667, 0.1791], ["N", 0.5, 0.5, 0.1791], ["N", 0.6667, 0.8333, 0.1791], ["N", 0.5, 0.0, 0.1791], ["N", 0.6667, 0.3333, 0.1791], ["N", 0.8333, 0.6667, 0.1791], ["N", 0.8333, 0.1667, 0.1791], ["Ga", 0.0, 0.5, 0.2206], ["Ga", 0.1667, 0.8333, 0.2206], ["Ga", 0.0, 0.0, 0.2206], ["Ga", 0.1667, 0.3333, 0.2206], ["Ga", 0.3333, 0.6667, 0.2206], ["Ga", 0.3333, 0.1667, 0.2206], ["Ga", 0.5, 0.5, 0.2206], ["Ga", 0.6667, 0.8333, 0.2206], ["Ga", 0.5, 0.0, 0.2206], ["Ga", 0.6667, 0.3333, 0.2206], ["Ga", 0.8333, 0.6667, 0.2206], ["Ga", 0.8333, 0.1667, 0.2206], ["N", 0.1667, 0.6667, 0.2342], ["N", 0.3333, 1.0, 0.2342], ["N", 0.1667, 0.1667, 0.2342], ["N", 0.3333, 0.5, 0.2342], ["N", 0.5, 0.8333, 0.2342], ["N", 0.5, 0.3333, 0.2342], ["N", 0.6667, 0.6667, 0.2342], ["N", 0.8333, 1.0, 0.2342], ["N", 0.6667, 0.1667, 0.2342], ["N", 0.8333, 0.5, 0.2342], ["N", 0.0, 0.8333, 0.2342], ["N", 1.0, 0.3333, 0.2342], ["H", 0.3333, 1.0, 0.2559], ["H", 0.1667, 0.1667, 0.2559], ["H", 0.3333, 0.5, 0.2559], ["H", 0.5, 0.8333, 0.2559], ["H", 0.6667, 0.6667, 0.2559], ["H", 0.6667, 0.1667, 0.2559], ["H", 0.8333, 0.5, 0.2559], ["H", 0.0, 0.8333, 0.2559], ["H", 1.0, 0.3333, 0.2559], ["O", 0.497, 0.5168, 0.9597], ["Ga", 0.336, 0.4465, 0.9408], ["B", 0.8303, 0.2498, 0.7057], ["Ga", 0.5798, 0.666, 0.7714], ["O", 0.9121, 0.7046, 0.7728], ["Ga", 0.319, 0.352, 0.7678], ["Ga", 0.3673, 0.8215, 0.7743], ["O", 0.3346, 0.801, 0.7353], ["O", 0.8626, 0.1764, 0.8814], ["Ga", 0.4464, 0.344, 0.6593], ["Ga", 0.3378, 0.8696, 0.6573], ["Ga", 0.633, 0.5896, 0.8406], ["O", 0.1646, 0.8059, 0.9622], ["B", 0.1185, 0.9175, 0.7133], ["O", 0.6607, 0.2771, 0.8677], ["Ga", 0.3137, 0.1725, 0.7159], ["Ga", 0.4479, 0.6778, 0.8209], ["O", 0.7492, 0.8379, 0.6811], ["O", 0.3324, 0.6438, 0.9608], ["O", 0.9638, 0.4481, 0.7772], ["O", 0.9592, 0.2668, 0.7142], ["O", 0.3133, 0.1872, 0.6377], ["O", 0.2875, 0.9846, 0.9092], ["O", 0.0184, 0.5317, 0.632], ["O", 0.0365, 0.1113, 0.6732], ["O", 0.2408, 0.2828, 0.8473], ["Ga", 0.812, 0.8492, 0.9442], ["Ga", 0.6705, 0.6677, 0.6542], ["O", 0.6451, 0.9632, 0.7308], ["O", 0.881, 0.1803, 0.7683], ["Ga", 0.3207, 0.9804, 0.946], ["Ga", 0.158, 0.1508, 0.9409], ["O", 0.7686, 0.1781, 0.6819], ["O", 0.1683, 0.9459, 0.74], ["O", 0.9809, 0.9539, 0.6324], ["O", 0.6859, 0.814, 0.6317], ["O", 0.7658, 0.8815, 0.9054], ["Ga", 0.9166, 0.6715, 0.8535], ["Ga", 0.1456, 0.0324, 0.6537], ["O", 0.3923, 0.2511, 0.7903], ["O", 0.5549, 0.6956, 0.856], ["O", 0.5572, 0.2798, 0.6774], ["O", 0.8222, 0.1149, 0.6337], ["O", 0.4954, 0.0168, 0.6349], ["O", 0.9202, 0.9488, 0.7432], ["O", 0.4412, 0.7069, 0.7808], ["Ga", 0.5975, 0.8301, 0.8837], ["O", 0.0036, 0.8013, 0.8799], ["O", 0.4625, 0.1664, 0.7316], ["O", 0.2093, 0.1986, 0.744], ["O", 0.0428, 0.576, 0.7298], ["O", 0.1613, 0.3761, 0.6379], ["Ga", 0.8788, 0.8951, 0.8129], ["O", 0.7664, 0.3112, 0.7207], ["O", 0.6591, 0.8498, 0.9618], ["O", 0.8155, 0.7229, 0.8298], ["O", 0.9836, 0.0078, 0.9576], ["Ga", 0.374, 0.2281, 0.83], ["Ga", 0.8448, 0.9833, 0.6526], ["O", 0.3858, 0.0739, 0.8365], ["O", 0.2762, 0.1037, 0.9629], ["O", 0.5099, 0.4999, 0.6357], ["O", 0.6316, 0.1417, 0.9253], ["O", 0.5308, 0.3814, 0.8474], ["O", 0.7398, 0.5275, 0.8661], ["O", 0.8638, 0.5161, 0.6805], ["Ga", 0.7866, 0.9908, 0.7576], ["O", 0.4835, 0.0142, 0.7699], ["O", 0.4559, 0.7639, 0.9103], ["O", 0.4408, 0.6637, 0.7035], ["O", 0.202, 0.0129, 0.6922], ["Ga", 0.6914, 0.1614, 0.8908], ["Ga", 0.8498, 0.4542, 0.7477], ["Ga", 0.1623, 0.8234, 0.8941], ["Ga", 0.05, 0.3408, 0.7528], ["O", 0.6039, 0.5372, 0.6865], ["O", 0.4781, 0.4811, 0.75], ["Ga", 0.1799, 0.5515, 0.6511], ["Ga", 0.1514, 0.3625, 0.8237], ["Ga", 0.4764, 0.9878, 0.7264], ["O", 0.0122, 0.6194, 0.8294], ["O", 0.5975, 0.99, 0.8699], ["O", 0.2022, 0.7466, 0.7938], ["O", 0.2257, 0.4694, 0.7407], ["Ga", 0.0888, 0.0276, 0.7629], ["O", 0.4695, 0.9841, 0.6866], ["O", 0.1953, 0.892, 0.6379], ["O", 0.1658, 0.4753, 0.6862], ["O", 0.2311, 0.7285, 0.8713], ["O", 0.2563, 0.4694, 0.904], ["O", 0.9611, 0.2986, 0.8249], ["O", 0.3288, 0.7088, 0.6351], ["Ga", 0.4849, 0.8064, 0.9489], ["O", 0.1991, 0.7152, 0.6813], ["O", 0.1466, 0.6803, 0.9209], ["Ga", 0.2667, 0.6371, 0.9007], ["Ga", 0.834, 0.1373, 0.8426], ["O", 0.7637, 0.542, 0.7313], ["Ga", 0.9092, 0.0306, 0.8864], ["O", 0.0554, 0.0064, 0.8002], ["B", 0.6449, 0.3853, 0.8618], ["O", 0.3404, 0.3281, 0.6933], ["O", 0.7052, 0.317, 0.6323], ["Ga", 0.8184, 0.2681, 0.7943], ["O", 0.9924, 0.7992, 0.7063], ["B", 0.6976, 0.2058, 0.9504], ["Ga", 0.0146, 0.6405, 0.789], ["O", 0.6922, 0.122, 0.8195], ["Ga", 0.8547, 0.7445, 0.7388], ["O", 0.5343, 0.5734, 0.8073], ["Ga", 0.6227, 0.8146, 0.7087], ["O", 0.4556, 0.9505, 0.9625], ["Ga", 0.2137, 0.6989, 0.8324], ["O", 0.6765, 0.7297, 0.7376], ["O", 0.323, 0.2904, 0.9189], ["O", 0.8727, 0.9937, 0.8468], ["Ga", 0.0246, 0.6512, 0.6972], ["O", 0.1761, 0.3116, 0.9607], ["O", 0.6963, 0.3199, 0.7775], ["Ga", 0.8425, 0.4913, 0.6427], ["O", 0.2581, 0.5523, 0.8314], ["Ga", 0.5083, 0.195, 0.7708], ["Ga", 0.4541, 0.508, 0.7116], ["Ga", 0.2441, 0.6181, 0.7178], ["B", 0.1096, 0.6727, 0.9497], ["Ga", 0.5125, 0.017, 0.8367], ["O", 0.6503, 0.2865, 0.9624], ["O", 0.0251, 0.5505, 0.9618], ["O", 0.7319, 0.8663, 0.7888], ["Ga", 0.232, 0.2966, 0.8873], ["O", 0.8044, 0.6335, 0.634], ["O", 0.7963, 0.1776, 0.9611], ["O", 0.4164, 0.8312, 0.8258], ["O", 0.1651, 0.3267, 0.7868], ["Ga", 0.611, 0.1487, 0.6622], ["Ga", 0.089, 0.2897, 0.6793], ["O", 0.0796, 0.1281, 0.9019], ["O", 0.83, 0.7093, 0.9586], ["Ga", 0.691, 0.4281, 0.6995]]}, "structure_after_r2scan": {"lattice_angstrom": [[9.567, 5.524, 0.0], [-9.567, 5.524, 0.0], [0.0, 0.0, 47.089]], "sites_fractional": [["Ga", 0.0033, 0.502, 0.593], ["Ga", 0.1686, 0.8389, 0.598], ["Ga", 0.9955, 0.9934, 0.5939], ["Ga", 0.1625, 0.3347, 0.5982], ["Ga", 0.3378, 0.6751, 0.5956], ["Ga", 0.3322, 0.1685, 0.5976], ["Ga", 0.4996, 0.4991, 0.5966], ["Ga", 0.6676, 0.8312, 0.5949], ["Ga", 0.5026, 0.0036, 0.596], ["Ga", 0.6686, 0.3261, 0.5943], ["Ga", 0.8297, 0.6666, 0.595], ["Ga", 0.8339, 0.1585, 0.597], ["N", 0.17, 0.6732, 0.5822], ["N", 0.3342, 0.004, 0.5829], ["N", 0.165, 0.1681, 0.5837], ["N", 0.3327, 0.502, 0.5838], ["N", 0.503, 0.8372, 0.5823], ["N", 0.5005, 0.3316, 0.5835], ["N", 0.6629, 0.6622, 0.5813], ["N", 0.8326, 0.9946, 0.5805], ["N", 0.6697, 0.1622, 0.5815], ["N", 0.8329, 0.4994, 0.582], ["N", 0.0008, 0.828, 0.5818], ["N", 0.9976, 0.3312, 0.5824], ["Ga", 0.1677, 0.6688, 0.5408], ["Ga", 0.3333, 0.0006, 0.5413], ["Ga", 0.1667, 0.1676, 0.5414], ["Ga", 0.333, 0.5002, 0.5416], ["Ga", 0.5007, 0.8343, 0.5408], ["Ga", 0.4996, 0.3329, 0.5412], ["Ga", 0.6661, 0.6661, 0.5404], ["Ga", 0.8331, 0.9996, 0.5401], ["Ga", 0.6674, 0.1654, 0.5406], ["Ga", 0.8332, 0.5002, 0.5405], ["Ga", 0.0006, 0.8322, 0.5406], ["Ga", 0.9995, 0.332, 0.541], ["N", 0.0, 0.5, 0.5271], ["N", 0.1667, 0.8333, 0.5271], ["N", 0.0, 0.0, 0.5271], ["N", 0.1667, 0.3333, 0.5271], ["N", 0.3333, 0.6667, 0.5271], ["N", 0.3333, 0.1667, 0.5271], ["N", 0.5, 0.5, 0.5271], ["N", 0.6667, 0.8333, 0.5271], ["N", 0.5, 0.0, 0.5271], ["N", 0.6667, 0.3333, 0.5271], ["N", 0.8333, 0.6667, 0.5271], ["N", 0.8333, 0.1667, 0.5271], ["Ga", 0.0, 0.5, 0.4855], ["Ga", 0.1667, 0.8333, 0.4855], ["Ga", 0.0, 0.0, 0.4855], ["Ga", 0.1667, 0.3333, 0.4855], ["Ga", 0.3333, 0.6667, 0.4855], ["Ga", 0.3333, 0.1667, 0.4855], ["Ga", 0.5, 0.5, 0.4855], ["Ga", 0.6667, 0.8333, 0.4855], ["Ga", 0.5, 0.0, 0.4855], ["Ga", 0.6667, 0.3333, 0.4855], ["Ga", 0.8333, 0.6667, 0.4855], ["Ga", 0.8333, 0.1667, 0.4855], ["N", 0.1667, 0.6667, 0.4719], ["N", 0.3333, 1.0, 0.4719], ["N", 0.1667, 0.1667, 0.4719], ["N", 0.3333, 0.5, 0.4719], ["N", 0.5, 0.8333, 0.4719], ["N", 0.5, 0.3333, 0.4719], ["N", 0.6667, 0.6667, 0.4719], ["N", 0.8333, 1.0, 0.4719], ["N", 0.6667, 0.1667, 0.4719], ["N", 0.8333, 0.5, 0.4719], ["N", 0.0, 0.8333, 0.4719], ["N", 1.0, 0.3333, 0.4719], ["Ga", 0.1667, 0.6667, 0.4304], ["Ga", 0.3333, 1.0, 0.4304], ["Ga", 0.1667, 0.1667, 0.4304], ["Ga", 0.3333, 0.5, 0.4304], ["Ga", 0.5, 0.8333, 0.4304], ["Ga", 0.5, 0.3333, 0.4304], ["Ga", 0.6667, 0.6667, 0.4304], ["Ga", 0.8333, 1.0, 0.4304], ["Ga", 0.6667, 0.1667, 0.4304], ["Ga", 0.8333, 0.5, 0.4304], ["Ga", 0.0, 0.8333, 0.4304], ["Ga", 1.0, 0.3333, 0.4304], ["N", 0.0, 0.5, 0.4168], ["N", 0.1667, 0.8333, 0.4168], ["N", 0.0, 0.0, 0.4168], ["N", 0.1667, 0.3333, 0.4168], ["N", 0.3333, 0.6667, 0.4168], ["N", 0.3333, 0.1667, 0.4168], ["N", 0.5, 0.5, 0.4168], ["N", 0.6667, 0.8333, 0.4168], ["N", 0.5, 0.0, 0.4168], ["N", 0.6667, 0.3333, 0.4168], ["N", 0.8333, 0.6667, 0.4168], ["N", 0.8333, 0.1667, 0.4168], ["Ga", 0.0, 0.5, 0.3752], ["Ga", 0.1667, 0.8333, 0.3752], ["Ga", 0.0, 0.0, 0.3752], ["Ga", 0.1667, 0.3333, 0.3752], ["Ga", 0.3333, 0.6667, 0.3752], ["Ga", 0.3333, 0.1667, 0.3752], ["Ga", 0.5, 0.5, 0.3752], ["Ga", 0.6667, 0.8333, 0.3752], ["Ga", 0.5, 0.0, 0.3752], ["Ga", 0.6667, 0.3333, 0.3752], ["Ga", 0.8333, 0.6667, 0.3752], ["Ga", 0.8333, 0.1667, 0.3752], ["N", 0.1667, 0.6667, 0.3616], ["N", 0.3333, 1.0, 0.3616], ["N", 0.1667, 0.1667, 0.3616], ["N", 0.3333, 0.5, 0.3616], ["N", 0.5, 0.8333, 0.3616], ["N", 0.5, 0.3333, 0.3616], ["N", 0.6667, 0.6667, 0.3616], ["N", 0.8333, 1.0, 0.3616], ["N", 0.6667, 0.1667, 0.3616], ["N", 0.8333, 0.5, 0.3616], ["N", 0.0, 0.8333, 0.3616], ["N", 1.0, 0.3333, 0.3616], ["H", 0.3333, 1.0, 0.34], ["H", 0.1667, 0.1667, 0.34], ["H", 0.3333, 0.5, 0.34], ["H", 0.5, 0.8333, 0.34], ["H", 0.6667, 0.6667, 0.34], ["H", 0.6667, 0.1667, 0.34], ["H", 0.8333, 0.5, 0.34], ["H", 0.0, 0.8333, 0.34], ["H", 1.0, 0.3333, 0.34], ["Ga", 0.0011, 0.5065, 0.9989], ["Ga", 0.1651, 0.8308, 0.0021], ["Ga", 0.0014, 0.0028, 0.9986], ["Ga", 0.1661, 0.3332, 0.0001], ["Ga", 0.3306, 0.6603, 0.0004], ["Ga", 0.3311, 0.1662, 0.0013], ["Ga", 0.5016, 0.5038, 0.9986], ["Ga", 0.6679, 0.8345, 0.002], ["Ga", 0.4991, 0.9979, 0.0028], ["Ga", 0.6657, 0.3311, 1.0], ["Ga", 0.8321, 0.6731, 0.9965], ["Ga", 0.8304, 0.1703, 0.9995], ["N", 0.1691, 0.6669, 0.0146], ["N", 0.3322, 0.9994, 0.0143], ["N", 0.1642, 0.1664, 0.0138], ["N", 0.3321, 0.4972, 0.0141], ["N", 0.4982, 0.8294, 0.0141], ["N", 0.499, 0.3342, 0.0127], ["N", 0.6678, 0.6681, 0.0138], ["N", 0.8361, 0.0045, 0.013], ["N", 0.6638, 0.1641, 0.0152], ["N", 0.8324, 0.5047, 0.0117], ["N", 0.0004, 0.8362, 0.0129], ["N", 0.0002, 0.3378, 0.0123], ["Ga", 0.1671, 0.6662, 0.0555], ["Ga", 0.3331, 0.0, 0.0557], ["Ga", 0.1657, 0.1664, 0.0551], ["Ga", 0.3335, 0.4995, 0.055], ["Ga", 0.4995, 0.8322, 0.0555], ["Ga", 0.5003, 0.3341, 0.0545], ["Ga", 0.6671, 0.6661, 0.0548], ["Ga", 0.8344, 0.0013, 0.0547], ["Ga", 0.6668, 0.1667, 0.0557], ["Ga", 0.8334, 0.5015, 0.0539], ["Ga", 0.999, 0.8335, 0.0546], ["Ga", 0.0002, 0.3344, 0.0544], ["N", 0.0, 0.5, 0.0687], ["N", 0.1667, 0.8333, 0.0687], ["N", 0.0, 0.0, 0.0687], ["N", 0.1667, 0.3333, 0.0687], ["N", 0.3333, 0.6667, 0.0687], ["N", 0.3333, 0.1667, 0.0687], ["N", 0.5, 0.5, 0.0687], ["N", 0.6667, 0.8333, 0.0687], ["N", 0.5, 0.0, 0.0687], ["N", 0.6667, 0.3333, 0.0687], ["N", 0.8333, 0.6667, 0.0687], ["N", 0.8333, 0.1667, 0.0687], ["Ga", 0.0, 0.5, 0.1103], ["Ga", 0.1667, 0.8333, 0.1103], ["Ga", 0.0, 0.0, 0.1103], ["Ga", 0.1667, 0.3333, 0.1103], ["Ga", 0.3333, 0.6667, 0.1103], ["Ga", 0.3333, 0.1667, 0.1103], ["Ga", 0.5, 0.5, 0.1103], ["Ga", 0.6667, 0.8333, 0.1103], ["Ga", 0.5, 0.0, 0.1103], ["Ga", 0.6667, 0.3333, 0.1103], ["Ga", 0.8333, 0.6667, 0.1103], ["Ga", 0.8333, 0.1667, 0.1103], ["N", 0.1667, 0.6667, 0.1239], ["N", 0.3333, 1.0, 0.1239], ["N", 0.1667, 0.1667, 0.1239], ["N", 0.3333, 0.5, 0.1239], ["N", 0.5, 0.8333, 0.1239], ["N", 0.5, 0.3333, 0.1239], ["N", 0.6667, 0.6667, 0.1239], ["N", 0.8333, 1.0, 0.1239], ["N", 0.6667, 0.1667, 0.1239], ["N", 0.8333, 0.5, 0.1239], ["N", 0.0, 0.8333, 0.1239], ["N", 1.0, 0.3333, 0.1239], ["Ga", 0.1667, 0.6667, 0.1655], ["Ga", 0.3333, 1.0, 0.1655], ["Ga", 0.1667, 0.1667, 0.1655], ["Ga", 0.3333, 0.5, 0.1655], ["Ga", 0.5, 0.8333, 0.1655], ["Ga", 0.5, 0.3333, 0.1655], ["Ga", 0.6667, 0.6667, 0.1655], ["Ga", 0.8333, 1.0, 0.1655], ["Ga", 0.6667, 0.1667, 0.1655], ["Ga", 0.8333, 0.5, 0.1655], ["Ga", 0.0, 0.8333, 0.1655], ["Ga", 1.0, 0.3333, 0.1655], ["N", 0.0, 0.5, 0.1791], ["N", 0.1667, 0.8333, 0.1791], ["N", 0.0, 0.0, 0.1791], ["N", 0.1667, 0.3333, 0.1791], ["N", 0.3333, 0.6667, 0.1791], ["N", 0.3333, 0.1667, 0.1791], ["N", 0.5, 0.5, 0.1791], ["N", 0.6667, 0.8333, 0.1791], ["N", 0.5, 0.0, 0.1791], ["N", 0.6667, 0.3333, 0.1791], ["N", 0.8333, 0.6667, 0.1791], ["N", 0.8333, 0.1667, 0.1791], ["Ga", 0.0, 0.5, 0.2206], ["Ga", 0.1667, 0.8333, 0.2206], ["Ga", 0.0, 0.0, 0.2206], ["Ga", 0.1667, 0.3333, 0.2206], ["Ga", 0.3333, 0.6667, 0.2206], ["Ga", 0.3333, 0.1667, 0.2206], ["Ga", 0.5, 0.5, 0.2206], ["Ga", 0.6667, 0.8333, 0.2206], ["Ga", 0.5, 0.0, 0.2206], ["Ga", 0.6667, 0.3333, 0.2206], ["Ga", 0.8333, 0.6667, 0.2206], ["Ga", 0.8333, 0.1667, 0.2206], ["N", 0.1667, 0.6667, 0.2342], ["N", 0.3333, 1.0, 0.2342], ["N", 0.1667, 0.1667, 0.2342], ["N", 0.3333, 0.5, 0.2342], ["N", 0.5, 0.8333, 0.2342], ["N", 0.5, 0.3333, 0.2342], ["N", 0.6667, 0.6667, 0.2342], ["N", 0.8333, 1.0, 0.2342], ["N", 0.6667, 0.1667, 0.2342], ["N", 0.8333, 0.5, 0.2342], ["N", 0.0, 0.8333, 0.2342], ["N", 1.0, 0.3333, 0.2342], ["H", 0.3333, 1.0, 0.2559], ["H", 0.1667, 0.1667, 0.2559], ["H", 0.3333, 0.5, 0.2559], ["H", 0.5, 0.8333, 0.2559], ["H", 0.6667, 0.6667, 0.2559], ["H", 0.6667, 0.1667, 0.2559], ["H", 0.8333, 0.5, 0.2559], ["H", 0.0, 0.8333, 0.2559], ["H", 1.0, 0.3333, 0.2559], ["O", 0.5085, 0.5275, 0.9607], ["Ga", 0.348, 0.4641, 0.9418], ["B", 0.8357, 0.2446, 0.7041], ["Ga", 0.5542, 0.6325, 0.77], ["O", 0.9631, 0.7633, 0.772], ["Ga", 0.3258, 0.3235, 0.7717], ["Ga", 0.374, 0.8229, 0.7738], ["O", 0.3356, 0.7905, 0.7351], ["O", 0.8828, 0.2009, 0.8834], ["Ga", 0.4447, 0.3441, 0.661], ["Ga", 0.3373, 0.8686, 0.6568], ["Ga", 0.6538, 0.6098, 0.8412], ["O", 0.1752, 0.8152, 0.962], ["B", 0.1255, 0.9201, 0.7126], ["O", 0.6913, 0.3055, 0.8701], ["Ga", 0.3001, 0.1669, 0.7177], ["Ga", 0.4707, 0.6988, 0.8214], ["O", 0.7557, 0.8242, 0.682], ["O", 0.3432, 0.651, 0.9604], ["O", 0.9652, 0.4786, 0.781], ["O", 0.9663, 0.2574, 0.7104], ["O", 0.3143, 0.1877, 0.6379], ["O", 0.3115, 0.0012, 0.9098], ["O", 0.0112, 0.5285, 0.6327], ["O", 0.0368, 0.1044, 0.6723], ["O", 0.2669, 0.3025, 0.8482], ["Ga", 0.8248, 0.862, 0.9448], ["Ga", 0.6651, 0.6615, 0.6552], ["O", 0.6555, 0.9559, 0.7302], ["O", 0.9075, 0.1992, 0.7665], ["Ga", 0.3345, 0.9925, 0.9467], ["Ga", 0.1736, 0.1663, 0.9414], ["O", 0.7622, 0.1687, 0.6815], ["O", 0.1876, 0.9689, 0.7385], ["O", 0.9803, 0.9455, 0.6319], ["O", 0.6828, 0.8136, 0.6331], ["O", 0.7824, 0.8995, 0.9064], ["Ga", 0.9366, 0.7019, 0.8552], ["Ga", 0.1464, 0.0303, 0.6529], ["O", 0.4099, 0.2449, 0.7927], ["O", 0.5765, 0.7164, 0.8563], ["O", 0.5578, 0.2802, 0.6777], ["O", 0.8414, 0.1194, 0.6338], ["O", 0.4967, 0.0147, 0.6352], ["O", 0.9206, 0.9485, 0.743], ["O", 0.4523, 0.7136, 0.7812], ["Ga", 0.6163, 0.8483, 0.8845], ["O", 0.025, 0.8297, 0.8817], ["O", 0.469, 0.2074, 0.732], ["O", 0.1867, 0.1966, 0.746], ["O", 0.0485, 0.5705, 0.728], ["O", 0.1579, 0.3729, 0.6366], ["Ga", 0.8935, 0.9255, 0.8159], ["O", 0.7799, 0.3113, 0.72], ["O", 0.6686, 0.8573, 0.9621], ["O", 0.8349, 0.747, 0.83], ["O", 0.9958, 0.0199, 0.9578], ["Ga", 0.3978, 0.2414, 0.8329], ["Ga", 0.8479, 0.9775, 0.6526], ["O", 0.409, 0.089, 0.8407], ["O", 0.2868, 0.1139, 0.9631], ["O", 0.5063, 0.4983, 0.6366], ["O", 0.6394, 0.1411, 0.926], ["O", 0.5567, 0.4002, 0.8479], ["O", 0.7617, 0.5533, 0.8671], ["O", 0.8507, 0.5204, 0.6817], ["Ga", 0.7966, 0.0004, 0.7588], ["O", 0.4867, 0.0142, 0.7646], ["O", 0.4715, 0.7781, 0.9104], ["O", 0.4453, 0.6641, 0.7037], ["O", 0.2034, 0.0109, 0.6911], ["Ga", 0.7084, 0.1799, 0.8921], ["Ga", 0.8685, 0.4503, 0.747], ["Ga", 0.183, 0.8432, 0.8944], ["Ga", 0.0797, 0.3053, 0.7463], ["O", 0.584, 0.5228, 0.689], ["O", 0.4679, 0.463, 0.7503], ["Ga", 0.1762, 0.5505, 0.6498], ["Ga", 0.1787, 0.3853, 0.824], ["Ga", 0.4868, 0.9671, 0.7248], ["O", 0.0332, 0.6498, 0.8315], ["O", 0.619, 0.0086, 0.8707], ["O", 0.2162, 0.7624, 0.7945], ["O", 0.2393, 0.4657, 0.7346], ["Ga", 0.0742, 0.9896, 0.7656], ["O", 0.4659, 0.9839, 0.6869], ["O", 0.1961, 0.8903, 0.6374], ["O", 0.1692, 0.4742, 0.6841], ["O", 0.2545, 0.7523, 0.8715], ["O", 0.272, 0.4857, 0.9039], ["O", 0.9877, 0.3171, 0.825], ["O", 0.3264, 0.7078, 0.6348], ["Ga", 0.4961, 0.817, 0.9491], ["O", 0.1968, 0.7154, 0.6812], ["O", 0.1583, 0.692, 0.9204], ["Ga", 0.2823, 0.6529, 0.9003], ["Ga", 0.8573, 0.1644, 0.8445], ["O", 0.7759, 0.5428, 0.7345], ["Ga", 0.9269, 0.054, 0.8888], ["O", 0.072, 0.0261, 0.8024], ["B", 0.6717, 0.41, 0.8631], ["O", 0.318, 0.314, 0.6927], ["O", 0.7036, 0.3126, 0.6326], ["Ga", 0.8473, 0.2878, 0.7943], ["O", 0.9999, 0.799, 0.7085], ["B", 0.7032, 0.2089, 0.951], ["Ga", 0.0245, 0.6619, 0.7914], ["O", 0.7171, 0.1497, 0.8211], ["Ga", 0.8559, 0.7415, 0.7398], ["O", 0.5507, 0.5854, 0.8082], ["Ga", 0.6309, 0.7987, 0.7101], ["O", 0.4655, 0.958, 0.9633], ["Ga", 0.2339, 0.7192, 0.8329], ["O", 0.6793, 0.7249, 0.7417], ["O", 0.3429, 0.31, 0.9201], ["O", 0.8935, 0.0192, 0.8496], ["Ga", 0.0196, 0.6479, 0.6965], ["O", 0.1875, 0.3239, 0.961], ["O", 0.7094, 0.3123, 0.7756], ["Ga", 0.8346, 0.4871, 0.6441], ["O", 0.2806, 0.5744, 0.8329], ["Ga", 0.5248, 0.1996, 0.7684], ["Ga", 0.4102, 0.4872, 0.7133], ["Ga", 0.2391, 0.6165, 0.7154], ["B", 0.1195, 0.6826, 0.9492], ["Ga", 0.5369, 0.0346, 0.8374], ["O", 0.6518, 0.2867, 0.9628], ["O", 0.0342, 0.5601, 0.9613], ["O", 0.7534, 0.9147, 0.7935], ["Ga", 0.2548, 0.3158, 0.8881], ["O", 0.7972, 0.6281, 0.6342], ["O", 0.8058, 0.1872, 0.9618], ["O", 0.4387, 0.8517, 0.8249], ["O", 0.2005, 0.361, 0.7871], ["Ga", 0.6082, 0.1504, 0.6624], ["Ga", 0.0942, 0.2872, 0.675], ["O", 0.1, 0.1481, 0.9027], ["O", 0.8402, 0.7205, 0.9591], ["Ga", 0.6784, 0.425, 0.703]]}, "definitions": "The barrier for holes is the channel's valence edge less the insulator's, and that for electrons is the insulator's conduction edge less the channel's. By our own rule, the glass's valence edge passes over one filled level for every 20 anions, which in oxides usually puts it 0.2 to 0.7 eV under the highest, and with nitrogen can put it further. Its conduction edge passes over up to as many empty levels that are spread over fewer than ten atoms.", "run_times": ["r²SCAN and HSE06 on the channel's crystal (4 atoms): 11 s on 16 vCPUs (Intel Xeon).", "melt, quench and vibrations of the glass with PET-MAD, 6 runs (125 atoms): 2,130 to 3,550 s each on 4 vCPUs (AMD EPYC).", "r²SCAN relaxation of the glass in the DFT code, 6 runs (125 atoms): 171 to 814 s each on 16 vCPUs (AMD EPYC, Intel Xeon).", "levels of the glass in the DFT code, once with HSE06 and twice with dielectric-dependent PBE0, 6 runs (125 atoms): 427 to 790 s each on 16 vCPUs (AMD EPYC, Intel Xeon).", "melt and quench of the insulator on the channel with PET-MAD, 10 runs (307 atoms): 1,586 to 2,294 s each on 16 vCPUs (AMD EPYC).", "r²SCAN relaxation of the stack in the DFT code, 10 runs (397 atoms): 339 to 1,345 s each on 16 vCPUs (Intel Xeon)."]}